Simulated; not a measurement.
{"formula": "MnSO4", "space_group": "P-1", "property": "band gap", "method": {"name": "HSE06, without phonons or spin–orbit coupling", "program": "dft"}, "notes": ["The least direct gap is taken within one spin.", "Excitations within a partly filled d shell can absorb light far below this gap.", "Coordinates of k are in the reciprocal axes of the conventional cell.", "The remaining notes are on the crystal's structure and ground state.", "r²SCAN+U can choose the wrong magnetic order, or give one to a crystal that really has none."], "caution": "The crystal's structure or ground state is in some doubt; see the notes after the results.", "values": {"band_gap_eV": 4.4, "gap_type": "indirect", "valence_top_at": "zone-boundary point k = (0.5, 0.5, 0.5)", "conduction_bottom_at": "Γ", "least_direct_gap_eV": 4.81, "least_direct_gap_at": "Γ", "sizes_of_the_largest_moments_within_atomic_spheres_μB": {"Mn": 4.29}}, "measured": ["Measured on MnSO4 (Cmcm): ordered moment 4.8 μB (for Mn, 4.2 K, neutron powder diffraction).", "Measured on MnSO4 (orthorhombic, Cmcm): ordered moment 4.8 μB (for Mn, 4.2 K)."], "structure": {"cell": {"a": 4.895, "b": 4.969, "c": 7.617, "alpha": 86.51, "beta": 67.44, "gamma": 68.42}, "sites": [["Mn", "1a", 0, 0, 0], ["Mn", "1h", 0.5, 0.5, 0.5], ["S", "2i", 0.1976, 0.3997, 0.2151], ["O", "2i", -0.0245, 0.3084, 0.3798], ["O", "2i", -0.07, 0.2819, 0.7838], ["O", "2i", 0.2481, 0.256, 0.0372], ["O", "2i", 0.508, 0.3049, 0.2418]], "relaxed_in": "r²SCAN+U (U = 1.7 eV on Mn)", "starting_structure": "a calculated one from the Open Quantum Materials Database"}, "ground_state": {"method": "r²SCAN+U", "program": "dft", "energy_above_hull_meV_per_atom": 85, "band_gap_eV": 3.4, "magnetic_order": "ferrimagnetic"}, "notes_on_the_results": {"notes": ["Both edges belong to the spin of the positive moments.", "The remaining notes are on the crystal's structure and ground state.", "The crystal's relaxation moved far from the starting structure.", "The crystal lies 85 meV per atom above another structure of this formula, a measured one (COD 1538523) in space group Cmcm.", "In rougher runs, whose k-points may differ, another magnetic order lies only 0.2 meV per Mn below the one that is given, and has a gap in r²SCAN+U that is about 0.3 eV wider."], "on_the_method": {"known_error": "We have no test on such salts of divalent manganese, and in our tests on ten ionic halides without moments, to which it gave 4 to 6 eV, HSE06 was 1.1 to 2.6 eV narrower than the measured band gap."}}, "run_times": {"this_property": ["HSE06 single point with band energies (12 atoms, 40 k-points, bands at 5 k-points, spin-polarised): 30 s on 16 vCPUs (Intel Xeon)."]}}